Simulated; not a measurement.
{"material": "amorphous Si₀.₆Ca₀.₄O₁.₆ on Si₃Ge", "family": "amorphous insulators on silicon, germanium and other cubic channels", "design": {"channel": "Si3Ge", "host": "Si", "guest": "Ca", "share": 0.4, "nitrogen": 0}, "what": "one periodic stack of amorphous Si₀.₆Ca₀.₄O₁.₆ and Si₃Ge(001), with two interfaces", "formula": "Ca20Ge24O96Si94", "method": "A stack is periodic, with two abrupt interfaces on Si₃Ge(001), and has no native oxide, interlayer, hydrogen or fixed charge. The insulator has just enough extra anions to take the electrons of the faces' cut bonds. The channel is an unstrained, ordered cell of eight atoms, and not a random alloy. The insulator was melted and quenched between the faces by the learned potential PET-MAD, with every mass set to 25 u, under restraints that keep the channel whole, its back bonds free of anions, the anions apart and the film unpolarised. Then r²SCAN relaxed it for up to about eight steps at one k-point, with the channel's inner planes held, and lined up the two sides by the potentials at their atoms. The insulator's edges are medians over 6 cells of the glass alone, which PET-MAD quenched and r²SCAN relaxed. They are from PBE0 with 1/ε∞ of exact exchange, in one snapshot of PET-MAD's zero-point and 300 K vibrations. The channel's edges are HSE06's at r²SCAN's lattice, with the valence edge raised as spin–orbit coupling raises r²SCAN's. The code is our DFT code, but for the channel's lattice and spin–orbit shift and the glass's ε∞, which are VASP's.", "check_against_measurements": {"summary": "This method failed its check, against internal photoemission from one group on 12 channels and photoemission from seven groups on silicon. Between channels, a change in the insulator's conduction edge over the channel's valence edge was 0.68 eV off (root mean square), where 0.5 was allowed and predicting no change gives 0.70. A change of insulator was 0.69 eV off for electrons, against 0.64, and 0.87 for holes, against 0.92. Without silica, both were about twice as far off as predicting no change. Against internal photoemission, the conduction edges of insulators other than silica lay 0.5 eV too low on silicon, on average, and 0.5 eV too high on germanium. Barriers for holes were 0.7 eV too high on average, and Al₂O₃'s and HfO₂'s on silicon 0.9 to 2.3 eV too high. Nine of the alloy channels weren't compared, SiGe among them. The channel's gap, which the barrier for electrons subtracts, is unchecked, as are the density, the permittivity and the bonds.", "properties": {}}, "caveats": ["The potential feels no long-range field, and it sets where the ions near the interface end up, and so the interface's dipole. Melting eight pairs again in r²SCAN moved their mean barriers by up to 0.7 eV, and the standard errors leave that out.", "A stack has a gap if r²SCAN gives it over 0.3 eV at its one k-point. The others are averaged in, and the mean is unsound if they are the majority.", "By our own rule, a cell is partly crystallised if its cations' strongest Bragg peak is over half a perfect crystal's. Glassy ones have 0.15 to 0.4 of it, and some lie between.", "The hybrid's gaps of these glasses can miss those of real films by about 2 eV either way. Silica's is 9.9 eV against a measured 8.9 (Afanas'ev and Stesmans, 2000)."], "against_photoemission": "This very pair wasn't compared. In the check's Si₀.₆Hf₀.₄O₂ on Si, the insulator's conduction edge over the channel's valence edge is 0.28 eV above one group's measured value, and the barrier for holes is 1.22 eV above one group's measured value. In the check's SiO₂ on Si, the insulator's conduction edge over the channel's valence edge is 0.11 eV below the median of 3 series of measurements (whose values span 0.2 eV), and the barrier for holes is 1.13 eV above the median of 5 series of measurements (whose values span 0.5 eV). This design may miss by another amount.", "this_stack": {"electron_barrier_ev": 3.095, "hole_barrier_ev": 3.875, "r2scan_gap_at_one_k_point_ev": 0.321}, "mean_of_all_stacks": {"electron_barrier_ev": 2.541, "hole_barrier_ev": 4.429, "percent_with_a_gap": 90.0}, "partly_crystallised": false, "strongest_bragg_peak_of_the_cations": 0.156, "mean_atom_of_the_channel_faces": {"bonds_to_insulator_anions": 2.062, "bonds_to_insulator_cations": 0.0, "bonds_along_the_face": 0.0, "share_with_under_four_bonds": 0.125}, "largest_force_left_ev_angstrom": 0.28, "quench_ps": 14.1, "structure_from_learned_potential": {"lattice_angstrom": [[10.99, 0.0, 0.0], [0.0, 10.99, 0.0], [0.0, 0.0, 32.855]], "sites_fractional": [["Si", 0.9607, 0.9536, 0.4259], ["Si", 0.2202, 0.2518, 0.4133], ["Si", 0.0438, 0.5417, 0.4163], ["Si", 0.2681, 0.7451, 0.4277], ["Si", 0.4679, 0.9723, 0.4238], ["Si", 0.7696, 0.244, 0.4247], ["Si", 0.5674, 0.5478, 0.4226], ["Si", 0.7592, 0.758, 0.4084], ["Ge", 0.1224, 0.3885, 0.3713], ["Si", 0.3716, 0.1266, 0.3826], ["Ge", 0.1272, 0.8692, 0.3841], ["Si", 0.3943, 0.6302, 0.3826], ["Ge", 0.6427, 0.3785, 0.3822], ["Si", 0.8759, 0.11, 0.3803], ["Ge", 0.6156, 0.8842, 0.3764], ["Si", 0.8894, 0.6288, 0.3738], ["Si", 0.9943, 0.2432, 0.3358], ["Ge", 0.2454, 0.0013, 0.3377], ["Si", 0.0098, 0.757, 0.3343], ["Ge", 0.2665, 0.5109, 0.3346], ["Si", 0.502, 0.2544, 0.3392], ["Ge", 0.7491, 0.0035, 0.3341], ["Si", 0.5001, 0.7508, 0.3348], ["Ge", 0.7569, 0.5012, 0.3344], ["Si", 0.1236, 0.1264, 0.2927], ["Si", 0.3764, 0.3736, 0.2927], ["Si", 0.1236, 0.6264, 0.2927], ["Si", 0.3764, 0.8736, 0.2927], ["Si", 0.6236, 0.1264, 0.2927], ["Si", 0.8764, 0.3736, 0.2927], ["Si", 0.6236, 0.6264, 0.2927], ["Si", 0.8764, 0.8736, 0.2927], ["Si", 0.9986, 0.0014, 0.2518], ["Si", 0.2514, 0.2486, 0.2518], ["Si", 0.9986, 0.5014, 0.2518], ["Si", 0.2514, 0.7486, 0.2518], ["Si", 0.4986, 0.0014, 0.2518], ["Si", 0.7514, 0.2486, 0.2518], ["Si", 0.4986, 0.5014, 0.2518], ["Si", 0.7514, 0.7486, 0.2518], ["Ge", 0.1236, 0.3736, 0.21], ["Si", 0.3764, 0.1264, 0.21], ["Ge", 0.1236, 0.8736, 0.21], ["Si", 0.3764, 0.6264, 0.21], ["Ge", 0.6236, 0.3736, 0.21], ["Si", 0.8764, 0.1264, 0.21], ["Ge", 0.6236, 0.8736, 0.21], ["Si", 0.8764, 0.6264, 0.21], ["Si", 0.9986, 0.2486, 0.1673], ["Ge", 0.2514, 0.0014, 0.1673], ["Si", 0.9986, 0.7486, 0.1673], ["Ge", 0.2514, 0.5014, 0.1673], ["Si", 0.4986, 0.2486, 0.1673], ["Ge", 0.7514, 0.0014, 0.1673], ["Si", 0.4986, 0.7486, 0.1673], ["Ge", 0.7514, 0.5014, 0.1673], ["Si", 0.1236, 0.1264, 0.1254], ["Si", 0.3764, 0.3736, 0.1254], ["Si", 0.1236, 0.6264, 0.1254], ["Si", 0.3764, 0.8736, 0.1254], ["Si", 0.6236, 0.1264, 0.1254], ["Si", 0.8764, 0.3736, 0.1254], ["Si", 0.6236, 0.6264, 0.1254], ["Si", 0.8764, 0.8736, 0.1254], ["Si", 0.0025, 0.0008, 0.0826], ["Si", 0.2501, 0.2512, 0.084], ["Si", 0.0012, 0.5024, 0.0856], ["Si", 0.2485, 0.7537, 0.0868], ["Si", 0.4995, 0.0004, 0.0805], ["Si", 0.7546, 0.2433, 0.0826], ["Si", 0.5024, 0.4948, 0.086], ["Si", 0.7458, 0.7581, 0.084], ["Ge", 0.1219, 0.3763, 0.0421], ["Si", 0.3738, 0.1366, 0.0404], ["Ge", 0.1263, 0.8684, 0.0412], ["Si", 0.3824, 0.6341, 0.0507], ["Ge", 0.625, 0.371, 0.0431], ["Si", 0.8849, 0.1242, 0.0382], ["Ge", 0.6274, 0.8751, 0.0344], ["Si", 0.8835, 0.6384, 0.0478], ["Si", 0.9739, 0.284, 0.9987], ["Ge", 0.2616, 0.9914, 0.9978], ["Si", 0.9799, 0.7675, 0.9992], ["Ge", 0.2482, 0.5281, 0.008], ["Si", 0.528, 0.2286, 0.9994], ["Ge", 0.777, 0.9951, 0.9884], ["Si", 0.5251, 0.703, 0.003], ["Ge", 0.7621, 0.5098, 0.0071], ["O", 0.3133, 0.3985, 0.5972], ["Ca", 0.8673, 0.1424, 0.643], ["O", 0.1587, 0.7321, 0.5428], ["Ca", 0.3074, 0.6886, 0.8539], ["O", 0.8036, 0.4396, 0.6572], ["O", 0.0382, 0.742, 0.7991], ["Si", 0.2001, 0.9253, 0.9079], ["Ca", 0.0675, 0.084, 0.5236], ["O", 0.4068, 0.8855, 0.7356], ["O", 0.0103, 0.3004, 0.5204], ["O", 0.03, 0.2721, 0.9526], ["O", 0.4947, 0.3784, 0.769], ["O", 0.5607, 0.6088, 0.7794], ["O", 0.1373, 0.249, 0.4553], ["O", 0.2141, 0.978, 0.5539], ["O", 0.73, 0.4506, 0.7637], ["O", 0.0282, 0.4731, 0.4605], ["O", 0.6451, 0.1079, 0.7723], ["O", 0.4472, 0.7212, 0.9608], ["Si", 0.5231, 0.7133, 0.5561], ["O", 0.7176, 0.5708, 0.8903], ["O", 0.1678, 0.3203, 0.7605], ["O", 0.6057, 0.4368, 0.8357], ["O", 0.2901, 0.7061, 0.4761], ["Si", 0.8219, 0.0784, 0.8875], ["O", 0.6178, 0.9678, 0.7075], ["O", 0.8571, 0.3688, 0.9981], ["O", 0.1723, 0.6737, 0.6598], ["O", 0.8908, 0.868, 0.9805], ["O", 0.9568, 0.5249, 0.5997], ["Si", 0.2036, 0.4484, 0.8797], ["O", 0.619, 0.143, 0.5331], ["Si", 0.9114, 0.918, 0.5904], ["Ca", 0.1169, 0.4073, 0.5741], ["O", 0.6219, 0.1243, 0.9878], ["O", 0.2623, 0.47, 0.6954], ["Si", 0.1545, 0.5675, 0.6918], ["O", 0.3348, 0.7136, 0.7892], ["O", 0.6787, 0.2097, 0.4631], ["O", 0.622, 0.5996, 0.9947], ["O", 0.4059, 0.0147, 0.6713], ["O", 0.1772, 0.5846, 0.9035], ["O", 0.5066, 0.7963, 0.6652], ["Ca", 0.3002, 0.489, 0.7675], ["O", 0.5284, 0.657, 0.855], ["O", 0.0616, 0.7006, 0.9633], ["O", 0.2645, 0.4921, 0.8385], ["Si", 0.068, 0.6817, 0.9146], ["Ca", 0.8593, 0.612, 0.7774], ["O", 0.0281, 0.4902, 0.6815], ["Ca", 0.5589, 0.2167, 0.8214], ["O", 0.7969, 0.5159, 0.5081], ["O", 0.8526, 0.8478, 0.4344], ["O", 0.5158, 0.4039, 0.6469], ["O", 0.4025, 0.9494, 0.9739], ["Si", 0.2621, 0.6461, 0.5198], ["O", 0.7865, 0.0484, 0.9358], ["Ca", 0.7861, 0.3001, 0.5262], ["O", 0.727, 0.2589, 0.5925], ["Ca", 0.9223, 0.6533, 0.5446], ["Si", 0.615, 0.1678, 0.5833], ["O", 0.0012, 0.0113, 0.4674], ["O", 0.2991, 0.1769, 0.811], ["Si", 0.9424, 0.4453, 0.642], ["O", 0.6701, 0.6561, 0.4306], ["O", 0.8643, 0.9656, 0.8603], ["Si", 0.3921, 0.1481, 0.6923], ["Si", 0.8397, 0.5401, 0.9147], ["O", 0.5571, 0.4983, 0.4696], ["Si", 0.0287, 0.0131, 0.7399], ["O", 0.027, 0.0884, 0.6983], ["O", 0.7517, 0.1778, 0.7001], ["O", 0.4403, 0.2413, 0.4887], ["O", 0.4778, 0.2736, 0.9529], ["O", 0.4772, 0.2321, 0.5903], ["Ca", 0.6673, 0.4694, 0.6061], ["O", 0.3901, 0.6466, 0.5462], ["Si", 0.3225, 0.0598, 0.8408], ["Ca", 0.032, 0.932, 0.8263], ["O", 0.8616, 0.9264, 0.6373], ["O", 0.1454, 0.6428, 0.4231], ["O", 0.8878, 0.2902, 0.4524], ["Si", 0.487, 0.9069, 0.6948], ["Si", 0.4123, 0.3269, 0.624], ["O", 0.1747, 0.9947, 0.9498], ["Si", 0.5969, 0.712, 0.8128], ["O", 0.0074, 0.3128, 0.6322], ["O", 0.3258, 0.9393, 0.8117], ["Si", 0.4099, 0.3972, 0.9368], ["O", 0.5354, 0.8421, 0.8014], ["Ca", 0.7433, 0.9507, 0.8035], ["O", 0.2179, 0.5072, 0.5222], ["Ca", 0.5722, 0.092, 0.919], ["Si", 0.5996, 0.4658, 0.7848], ["Si", 0.646, 0.1072, 0.7233], ["O", 0.326, 0.845, 0.9066], ["O", 0.1034, 0.8158, 0.8939], ["O", 0.2889, 0.822, 0.6066], ["O", 0.4395, 0.0973, 0.8655], ["Si", 0.5553, 0.1565, 0.4876], ["O", 0.6052, 0.4326, 0.5411], ["Si", 0.3954, 0.8423, 0.7819], ["Ca", 0.0223, 0.8195, 0.6669], ["O", 0.8681, 0.3974, 0.9075], ["Ca", 0.3745, 0.6589, 0.6361], ["O", 0.3668, 0.463, 0.9775], ["O", 0.7389, 0.7332, 0.814], ["O", 0.9295, 0.0528, 0.5725], ["O", 0.5276, 0.0256, 0.4656], ["Ca", 0.1361, 0.2908, 0.6895], ["O", 0.3685, 0.8687, 0.4321], ["O", 0.5644, 0.8938, 0.9173], ["O", 0.3375, 0.2362, 0.6568], ["O", 0.1053, 0.8791, 0.7321], ["O", 0.8303, 0.8164, 0.5677], ["O", 0.0821, 0.3668, 0.8788], ["O", 0.9455, 0.6276, 0.8952], ["Ca", 0.6624, 0.3658, 0.701], ["O", 0.9373, 0.716, 0.725], ["O", 0.6167, 0.673, 0.5198], ["O", 0.6123, 0.0474, 0.6098], ["O", 0.5238, 0.1898, 0.7084], ["O", 0.1483, 0.6278, 0.7385], ["Si", 0.1834, 0.8491, 0.5748], ["O", 0.2017, 0.0208, 0.8695], ["O", 0.5036, 0.4749, 0.9087], ["O", 0.9372, 0.1749, 0.8871], ["Ca", 0.6644, 0.8489, 0.6168], ["Ca", 0.4048, 0.398, 0.5292], ["O", 0.829, 0.5743, 0.9614], ["O", 0.5693, 0.6507, 0.5985], ["Si", 0.0182, 0.3307, 0.4724], ["Si", 0.2164, 0.1883, 0.7697], ["O", 0.0486, 0.8525, 0.5972], ["Si", 0.4451, 0.8529, 0.9384], ["O", 0.7011, 0.1399, 0.8677], ["O", 0.1153, 0.0808, 0.7755], ["Si", 0.5882, 0.5313, 0.8738], ["Si", 0.0593, 0.7452, 0.7508], ["O", 0.2939, 0.1481, 0.7286], ["O", 0.9139, 0.9766, 0.7675], ["Si", 0.9794, 0.301, 0.9067], ["Ca", 0.4028, 0.9885, 0.5935], ["O", 0.2947, 0.3683, 0.9083], ["Si", 0.6512, 0.5339, 0.5084], ["O", 0.5198, 0.8557, 0.5628]]}, "structure_after_r2scan": {"lattice_angstrom": [[10.99, 0.0, 0.0], [0.0, 10.99, 0.0], [0.0, 0.0, 32.855]], "sites_fractional": [["Si", 0.9523, 0.949, 0.4219], ["Si", 0.2138, 0.2457, 0.4123], ["Si", 0.0351, 0.5332, 0.4133], ["Si", 0.2591, 0.7375, 0.4248], ["Si", 0.4594, 0.9645, 0.4212], ["Si", 0.7596, 0.2362, 0.4245], ["Si", 0.5609, 0.5428, 0.4218], ["Si", 0.7519, 0.7514, 0.4075], ["Ge", 0.1185, 0.3824, 0.3698], ["Si", 0.3688, 0.1228, 0.3819], ["Ge", 0.1199, 0.8636, 0.3833], ["Si", 0.3911, 0.6259, 0.3823], ["Ge", 0.6399, 0.376, 0.3826], ["Si", 0.8643, 0.1049, 0.3798], ["Ge", 0.6098, 0.8786, 0.3756], ["Si", 0.8831, 0.6255, 0.3728], ["Si", 0.9888, 0.2375, 0.3353], ["Ge", 0.2407, 0.9977, 0.3372], ["Si", 0.0055, 0.7523, 0.3335], ["Ge", 0.2648, 0.5085, 0.3344], ["Si", 0.5001, 0.2521, 0.3389], ["Ge", 0.7436, 0.9978, 0.3329], ["Si", 0.4958, 0.7458, 0.3339], ["Ge", 0.7536, 0.498, 0.3338], ["Si", 0.1236, 0.1264, 0.2927], ["Si", 0.3764, 0.3736, 0.2927], ["Si", 0.1236, 0.6264, 0.2927], ["Si", 0.3764, 0.8736, 0.2927], ["Si", 0.6236, 0.1264, 0.2927], ["Si", 0.8764, 0.3736, 0.2927], ["Si", 0.6236, 0.6264, 0.2927], ["Si", 0.8764, 0.8736, 0.2927], ["Si", 0.9986, 0.0014, 0.2518], ["Si", 0.2514, 0.2486, 0.2518], ["Si", 0.9986, 0.5014, 0.2518], ["Si", 0.2514, 0.7486, 0.2518], ["Si", 0.4986, 0.0014, 0.2518], ["Si", 0.7514, 0.2486, 0.2518], ["Si", 0.4986, 0.5014, 0.2518], ["Si", 0.7514, 0.7486, 0.2518], ["Ge", 0.1236, 0.3736, 0.21], ["Si", 0.3764, 0.1264, 0.21], ["Ge", 0.1236, 0.8736, 0.21], ["Si", 0.3764, 0.6264, 0.21], ["Ge", 0.6236, 0.3736, 0.21], ["Si", 0.8764, 0.1264, 0.21], ["Ge", 0.6236, 0.8736, 0.21], ["Si", 0.8764, 0.6264, 0.21], ["Si", 0.9986, 0.2486, 0.1673], ["Ge", 0.2514, 0.0014, 0.1673], ["Si", 0.9986, 0.7486, 0.1673], ["Ge", 0.2514, 0.5014, 0.1673], ["Si", 0.4986, 0.2486, 0.1673], ["Ge", 0.7514, 0.0014, 0.1673], ["Si", 0.4986, 0.7486, 0.1673], ["Ge", 0.7514, 0.5014, 0.1673], ["Si", 0.1236, 0.1264, 0.1254], ["Si", 0.3764, 0.3736, 0.1254], ["Si", 0.1236, 0.6264, 0.1254], ["Si", 0.3764, 0.8736, 0.1254], ["Si", 0.6236, 0.1264, 0.1254], ["Si", 0.8764, 0.3736, 0.1254], ["Si", 0.6236, 0.6264, 0.1254], ["Si", 0.8764, 0.8736, 0.1254], ["Si", 0.0036, 0.0007, 0.0819], ["Si", 0.2515, 0.25, 0.0844], ["Si", 0.0003, 0.5035, 0.0848], ["Si", 0.2449, 0.7558, 0.0871], ["Si", 0.498, 0.9995, 0.0807], ["Si", 0.7534, 0.2442, 0.0829], ["Si", 0.5038, 0.4924, 0.0858], ["Si", 0.7466, 0.7566, 0.0837], ["Ge", 0.1191, 0.3703, 0.0418], ["Si", 0.3711, 0.1331, 0.0401], ["Ge", 0.1277, 0.8684, 0.0392], ["Si", 0.3854, 0.6415, 0.0526], ["Ge", 0.6262, 0.3703, 0.0411], ["Si", 0.8821, 0.1249, 0.0386], ["Ge", 0.627, 0.8776, 0.035], ["Si", 0.8785, 0.6346, 0.0458], ["Si", 0.9709, 0.2803, 0.9985], ["Ge", 0.2608, 0.9928, 0.9943], ["Si", 0.9765, 0.7666, 0.0001], ["Ge", 0.2737, 0.5032, 0.0158], ["Si", 0.5249, 0.2227, 0.0007], ["Ge", 0.7739, 0.9952, 0.9901], ["Si", 0.5213, 0.7109, 0.004], ["Ge", 0.7562, 0.5106, 0.0043], ["O", 0.2773, 0.3727, 0.5948], ["Ca", 0.8342, 0.1452, 0.6484], ["O", 0.1483, 0.7204, 0.5418], ["Ca", 0.3015, 0.6758, 0.8582], ["O", 0.7717, 0.4189, 0.658], ["O", 0.972, 0.7165, 0.7909], ["Si", 0.1899, 0.9145, 0.9054], ["Ca", 0.0716, 0.0794, 0.5168], ["O", 0.3836, 0.8391, 0.7369], ["O", 0.0064, 0.2933, 0.5187], ["O", 0.0264, 0.2536, 0.9529], ["O", 0.443, 0.3819, 0.7626], ["O", 0.4879, 0.6098, 0.7831], ["O", 0.1296, 0.2463, 0.4539], ["O", 0.2098, 0.964, 0.5453], ["O", 0.6689, 0.4705, 0.7562], ["O", 0.0073, 0.4673, 0.4577], ["O", 0.6148, 0.0952, 0.7745], ["O", 0.446, 0.7293, 0.9614], ["Si", 0.5142, 0.6855, 0.5553], ["O", 0.723, 0.539, 0.8762], ["O", 0.1288, 0.3314, 0.7557], ["O", 0.566, 0.4284, 0.8299], ["O", 0.2755, 0.7027, 0.4739], ["Si", 0.8152, 0.061, 0.8885], ["O", 0.5815, 0.9557, 0.7101], ["O", 0.8698, 0.3819, 0.9952], ["O", 0.1348, 0.6897, 0.6548], ["O", 0.888, 0.8681, 0.9813], ["O", 0.9065, 0.5105, 0.5965], ["Si", 0.1954, 0.4364, 0.8794], ["O", 0.5933, 0.1256, 0.5318], ["Si", 0.8913, 0.9255, 0.581], ["Ca", 0.0866, 0.413, 0.5711], ["O", 0.6199, 0.1215, 0.9866], ["O", 0.2332, 0.4879, 0.6872], ["Si", 0.1191, 0.5808, 0.6858], ["O", 0.2526, 0.7499, 0.7995], ["O", 0.6682, 0.1969, 0.4626], ["O", 0.6105, 0.6, 0.9992], ["O", 0.3625, 0.9972, 0.6785], ["O", 0.1672, 0.5691, 0.9053], ["O", 0.4812, 0.7899, 0.6633], ["Ca", 0.2547, 0.4933, 0.766], ["O", 0.5173, 0.6456, 0.8586], ["O", 0.0499, 0.69, 0.9637], ["O", 0.247, 0.4869, 0.8376], ["Si", 0.0585, 0.668, 0.9154], ["Ca", 0.8012, 0.6296, 0.7617], ["O", 0.9976, 0.4953, 0.6762], ["Ca", 0.5519, 0.2114, 0.8235], ["O", 0.7694, 0.4543, 0.5085], ["O", 0.8453, 0.843, 0.4325], ["O", 0.4851, 0.3827, 0.6432], ["O", 0.4008, 0.9622, 0.9668], ["Si", 0.2486, 0.637, 0.5167], ["O", 0.7746, 0.038, 0.9362], ["Ca", 0.795, 0.2328, 0.5286], ["O", 0.7001, 0.2377, 0.5924], ["Ca", 0.8483, 0.6321, 0.5397], ["Si", 0.5853, 0.1521, 0.582], ["O", 0.9983, 0.0066, 0.4629], ["O", 0.2389, 0.1964, 0.8135], ["Si", 0.907, 0.4369, 0.6402], ["O", 0.6638, 0.6507, 0.4315], ["O", 0.8583, 0.9457, 0.8625], ["Si", 0.3529, 0.1354, 0.6949], ["Si", 0.8292, 0.5237, 0.9099], ["O", 0.5395, 0.4865, 0.4677], ["Si", 0.9868, 0.0074, 0.7421], ["O", 0.9776, 0.0573, 0.6964], ["O", 0.7103, 0.1692, 0.702], ["O", 0.4233, 0.2267, 0.4832], ["O", 0.4676, 0.267, 0.9548], ["O", 0.445, 0.2106, 0.5879], ["Ca", 0.6422, 0.4465, 0.6036], ["O", 0.3815, 0.628, 0.5408], ["Si", 0.2929, 0.0752, 0.8363], ["Ca", 0.0132, 0.8915, 0.8241], ["O", 0.8417, 0.9457, 0.6275], ["O", 0.1389, 0.6312, 0.4205], ["O", 0.881, 0.2717, 0.4522], ["Si", 0.4538, 0.8898, 0.6965], ["Si", 0.3803, 0.3056, 0.6213], ["O", 0.1667, 0.9864, 0.947], ["Si", 0.5507, 0.7101, 0.8136], ["O", 0.979, 0.3073, 0.6318], ["O", 0.3084, 0.9875, 0.7965], ["Si", 0.4101, 0.3909, 0.9359], ["O", 0.4724, 0.8336, 0.8117], ["Ca", 0.7163, 0.949, 0.8109], ["O", 0.1997, 0.499, 0.5184], ["Ca", 0.5584, 0.0869, 0.9188], ["Si", 0.5429, 0.4698, 0.7805], ["Si", 0.6083, 0.0946, 0.7258], ["O", 0.3165, 0.8354, 0.9057], ["O", 0.0956, 0.7997, 0.8932], ["O", 0.2729, 0.8195, 0.6027], ["O", 0.4125, 0.1089, 0.8611], ["Si", 0.5408, 0.1445, 0.4849], ["O", 0.5596, 0.406, 0.5417], ["Si", 0.3462, 0.8502, 0.7842], ["Ca", 0.0054, 0.8571, 0.663], ["O", 0.8667, 0.382, 0.9079], ["Ca", 0.3468, 0.6562, 0.6354], ["O", 0.3646, 0.4739, 0.9729], ["O", 0.6883, 0.7373, 0.8048], ["O", 0.9011, 0.052, 0.5557], ["O", 0.5204, 0.0119, 0.4636], ["Ca", 0.123, 0.3082, 0.6849], ["O", 0.3581, 0.8631, 0.4293], ["O", 0.5531, 0.8906, 0.9097], ["O", 0.3084, 0.2211, 0.6567], ["O", 0.0775, 0.8806, 0.7393], ["O", 0.8126, 0.8132, 0.5636], ["O", 0.0803, 0.3466, 0.8795], ["O", 0.938, 0.6145, 0.8947], ["Ca", 0.6131, 0.3548, 0.6994], ["O", 0.9109, 0.7312, 0.7128], ["O", 0.6253, 0.6321, 0.5253], ["O", 0.579, 0.0299, 0.6077], ["O", 0.4842, 0.1751, 0.712], ["O", 0.116, 0.6321, 0.7335], ["Si", 0.1676, 0.8437, 0.57], ["O", 0.1881, 0.0008, 0.8646], ["O", 0.5159, 0.4565, 0.9091], ["O", 0.9277, 0.16, 0.8872], ["Ca", 0.6473, 0.8393, 0.6151], ["Ca", 0.3692, 0.3753, 0.5259], ["O", 0.7858, 0.5645, 0.9534], ["O", 0.5446, 0.6305, 0.6001], ["Si", 0.0066, 0.3258, 0.4709], ["Si", 0.1696, 0.1988, 0.7693], ["O", 0.0335, 0.8729, 0.5905], ["Si", 0.4398, 0.8531, 0.935], ["O", 0.6929, 0.1168, 0.866], ["O", 0.0635, 0.0969, 0.7734], ["Si", 0.5817, 0.5155, 0.8702], ["Si", 0.0199, 0.7425, 0.7458], ["O", 0.2491, 0.1525, 0.7289], ["O", 0.8765, 0.9642, 0.7703], ["Si", 0.9753, 0.2836, 0.9072], ["Ca", 0.3924, 0.9682, 0.5805], ["O", 0.2983, 0.3639, 0.9059], ["Si", 0.6276, 0.489, 0.5088], ["O", 0.5187, 0.829, 0.5579]]}, "definitions": "The barrier for holes is the channel's valence edge less the insulator's, and that for electrons is the insulator's conduction edge less the channel's. By our own rule, the glass's valence edge passes over one filled level for every 20 anions, which in oxides usually puts it 0.2 to 0.7 eV under the highest, and with nitrogen can put it further. Its conduction edge passes over up to as many empty levels that are spread over fewer than ten atoms.", "run_times": ["r²SCAN and HSE06 on the channel's crystal in our DFT code (8 atoms): 120 s on 16 vCPUs (Intel Xeon).", "melt, quench and vibrations of the glass with PET-MAD, 6 runs (117 atoms): 1,856 to 2,880 s each on 4 vCPUs (AMD EPYC).", "r²SCAN relaxation of the glass in our DFT code, 6 runs (117 atoms): 149 to 402 s each on 16 vCPUs (AMD EPYC).", "levels of the glass in our DFT code, once with HSE06 and twice with dielectric-dependent PBE0, 6 runs (117 atoms): 276 to 575 s each on 16 vCPUs (AMD EPYC).", "melt and quench of the insulator on the channel with PET-MAD, 10 runs (234 atoms): 1,043 to 1,129 s each on 16 vCPUs (AMD EPYC).", "r²SCAN relaxation of the stack in our DFT code, 10 runs (234 atoms): 159 to 394 s each on 16 vCPUs (AMD EPYC, Intel Xeon)."]}